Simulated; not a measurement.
{"material": "amorphous SiO₂/largely crystalline HfO₂ with an oxide layer of Sn, at 10.9×10¹⁴ cations/cm²", "family": "thinner and thicker dipole layers between amorphous silica and largely crystalline hafnia", "design": {"dopant": "Sn", "codopant": null, "share": 50, "cations": 12}, "added_cations_1e14_per_cm2": {"Sn": 10.88}, "method": "Learned potentials made this structure. NEP89 quenched the two films, and PET-MAD relaxed them, and then, with every mass set to 25 u, melted the middle of the stack at 5000 K, held it at 3200 K for 4.5 ps, cooled it to 1400 K in 9 ps and then to 100 K, and relaxed it. r²SCAN at 500 eV (PAW, Γ point, dipole correction) then relaxed it for up to 12 steps, towards 0.12 eV/Å. Atoms tagged 0 stayed where the potentials put them, and those tagged 2 moved as one body. The undoped stacks' and crystalline oxides' values were calculated beforehand in the DFT code, with the same PAW files. A threshold shift is the vacuum step of a blank, which is the same stack with a layer of HfO₂, less this stack's. The blank's layer has as many cations as this one. What HSE06 adds to the blank is taken from a blank with eight. No cell was tested for whether bonds still join the silica to the hafnia.", "check_against_measurements": "At this dose the method failed its check. With La, Al and Y, mean shifts from the blank were 0.37 V off, where predicting no shift gives 0.29, though the three came out in the measured order. From the stack with no layer, which wasn't the check's zero, they were 0.20 V off. The measured values were interpolated or scaled from other doses, and the other elements and quantities are unchecked at this one. No measured shift was compared for Sn.", "limits": "There is no silicon channel, gate metal or fixed charge, and the layer was put at the interface by hand. The potentials have no explicit long-range electrostatics. PET-MAD's energies favour large dipoles more than r²SCAN's do, so it probably exaggerates differences between layers. The slab's free faces can set its gap. The melt's height is fixed by an assumed volume for each oxide, which the added thickness mostly repeats.", "note": "This is one small glass. Its step scatters from glass to glass by 0.6 to 1.2 V, depending on the layer, so only the mean of many is a prediction. A state's shares are as the DFT code divides it among the atoms, and another division would give other shares.", "zero_of_the_shifts": "The blank only adds HfO₂ to HfO₂, which should shift nothing, yet its vacuum step lies 0.41 ± 0.05 V from that of the stack with no layer, for an unknown cause. So the zero of these shifts is unsure by about that much, and those from the blank were mostly more negative than the measured ones.", "threshold_shift_of_all_cells_V": {"mean": 0.073, "standard_error": 0.07, "cells": 122, "mean_from_the_stack_with_no_layer": 0.473}, "r2SCAN": {"vacuum_step_hafnia_less_silica_eV": -1.222, "slab_gap_eV": 2.113, "highest_filled_state_shares": {"Si": 0.0, "O": 0.96, "Hf": 0.02, "Sn": 0.02}, "lowest_empty_state_shares": {"Si": 0.02, "O": 0.6, "Hf": 0.02, "Sn": 0.37}, "threshold_shift_V": -0.442, "largest_force_left_eV_per_angstrom": 0.106, "dopants": {"Sn": {"effective_coordination_number": 5.12, "oxygen_bond_angstrom": 2.047, "share_of_its_oxygens_on_Si": 0.2, "share_of_its_oxygens_on_Hf": 0.4}}, "Si_O_Si_bridges": 45, "oxygens_on_one_Si": 6, "O_O_bonds": 0}, "structure_from_the_learned_potentials": {"cell_angstrom": [10.5, 10.5, 31.0], "elements": "Si O O Si O O O O O O O O O O Si O O O O Si O Si O Si O O O Si O O Si O Si Si O O O O O Si O O Si Si Si Si Si O O O O O O Si Si O O O Si Si Si Si O O O O O O Si Si O O O O O Hf O O Hf Hf O O O Hf Hf O Hf O Hf O O Hf O O O O O O O O O O Hf Hf O Hf O Hf Hf Hf O O Hf O O O O O O O O Hf O O O O O O Hf O O Hf O Hf Hf O Hf O Hf Hf Hf O O O Sn O Sn O O Sn O Sn O O O O Sn Sn Sn Sn Sn O O Sn Sn O O O O O O Sn O O O O O O O O", "tags": "011000001100101101111111010100100110011011101011111001101100001100000110122221121212221222111222221221211121111121112211121121211222111122212122111111111111111111111111111111111111", "positions_angstrom": [[5.218, 5.362, 8.109], [0.878, 6.971, 12.647], [8.259, 3.859, 9.455], [4.324, 3.213, 6.22], [1.137, 1.319, 6.036], [6.629, 0.207, 6.239], [0.399, 10.289, 8.19], [4.559, 6.758, 7.55], [2.666, 5.12, 9.585], [2.031, 1.018, 12.396], [2.836, 3.386, 5.578], [2.194, 7.564, 6.766], [0.698, 8.276, 10.246], [7.838, 1.337, 8.356], [1.826, 3.705, 9.327], [9.795, 6.063, 10.321], [4.456, 1.588, 6.349], [8.86, 9.167, 9.62], [4.036, 6.953, 11.161], [8.107, 0.797, 12.338], [5.346, 5.431, 9.671], [4.237, 9.941, 9.54], [3.077, 0.456, 9.982], [5.324, 3.082, 11.43], [0.028, 6.51, 5.618], [8.126, 1.761, 11.035], [10.154, 7.907, 7.771], [10.456, 7.229, 11.312], [5.563, 3.87, 5.344], [4.366, 4.037, 7.643], [0.66, 0.485, 13.224], [4.326, 9.26, 6.398], [7.028, 4.199, 6.046], [9.539, 4.841, 9.254], [1.058, 9.445, 13.239], [3.38, 8.829, 8.762], [7.637, 2.713, 6.254], [4.88, 9.352, 10.914], [4.427, 1.768, 11.821], [1.472, 2.885, 6.315], [2.538, 7.852, 14.752], [6.759, 7.695, 10.687], [5.347, 7.886, 11.525], [0.607, 7.782, 6.448], [1.109, 8.001, 13.996], [0.201, 0.11, 6.569], [8.051, 8.656, 10.946], [4.236, 4.285, 11.565], [9.694, 0.73, 12.682], [6.39, 3.429, 12.603], [5.653, 7.554, 13.083], [1.792, 2.91, 7.906], [9.182, 0.542, 6.258], [3.961, 5.481, 10.533], [7.594, 2.383, 9.643], [9.522, 5.233, 7.667], [6.017, 2.73, 9.999], [2.319, 2.785, 10.527], [10.381, 8.952, 9.003], [7.81, 1.194, 6.754], [5.103, 0.162, 6.79], [3.623, 8.076, 7.337], [0.28, 3.905, 9.61], [7.505, 9.901, 11.812], [5.194, 0.178, 8.398], [0.514, 9.245, 5.734], [6.644, 5.122, 7.341], [0.252, 3.848, 5.842], [9.777, 5.136, 6.08], [2.962, 1.495, 11.171], [6.561, 4.888, 17.812], [8.309, 4.967, 5.358], [0.326, 1.521, 18.359], [5.408, 8.457, 23.831], [5.409, 5.738, 23.647], [1.911, 6.992, 25.228], [1.91, 5.739, 23.647], [3.112, 8.702, 18.061], [8.859, 6.023, 21.543], [5.406, 1.737, 25.22], [7.173, 9.837, 21.952], [3.656, 0.444, 25.585], [3.706, 9.875, 21.881], [7.157, 9.575, 24.117], [0.158, 4.33, 24.134], [1.905, 3.212, 23.838], [3.819, 8.766, 19.994], [7.154, 2.884, 25.654], [8.904, 1.737, 25.222], [8.907, 3.215, 23.841], [0.095, 4.284, 18.334], [3.721, 3.388, 20.324], [3.509, 0.833, 18.64], [7.157, 8.139, 25.65], [1.901, 0.489, 23.633], [8.912, 5.743, 23.653], [8.904, 0.49, 23.634], [1.91, 8.459, 23.83], [10.032, 6.752, 17.543], [0.155, 2.884, 25.656], [5.406, 0.486, 23.632], [5.379, 2.161, 19.963], [3.657, 4.327, 24.127], [1.985, 0.824, 21.574], [0.049, 9.832, 21.964], [5.311, 6.11, 21.51], [3.659, 8.141, 25.649], [1.853, 6.036, 21.495], [7.116, 3.375, 20.219], [0.312, 3.281, 20.04], [7.142, 1.916, 21.725], [3.586, 4.661, 22.007], [5.408, 6.991, 25.229], [5.576, 4.992, 15.115], [7.073, 7.143, 21.725], [5.466, 10.148, 16.971], [7.154, 0.442, 25.589], [3.661, 5.696, 25.602], [5.518, 9.951, 19.942], [8.978, 2.405, 20.076], [2.015, 2.281, 20.129], [3.658, 9.575, 24.113], [4.518, 10.15, 14.548], [3.744, 1.936, 21.846], [7.158, 5.696, 25.607], [5.417, 7.448, 19.84], [8.908, 8.462, 23.839], [8.92, 7.544, 20.159], [8.931, 0.88, 21.596], [5.408, 3.211, 23.835], [0.166, 5.696, 25.61], [1.904, 1.737, 25.221], [8.383, 5.049, 19.746], [5.438, 0.739, 21.537], [7.124, 8.573, 20.19], [7.285, 4.557, 21.992], [0.159, 9.577, 24.115], [0.153, 0.442, 25.59], [8.91, 6.994, 25.235], [0.074, 8.629, 20.314], [7.157, 4.329, 24.132], [3.526, 7.222, 21.437], [3.655, 2.885, 25.65], [0.162, 8.14, 25.649], [6.627, 0.044, 15.34], [1.821, 9.89, 20.071], [4.742, 5.174, 17.062], [0.184, 7.171, 21.856], [8.778, 10.156, 19.913], [2.993, 1.007, 14.6], [0.999, 1.3, 14.569], [1.27, 5.847, 18.184], [4.259, 3.377, 17.902], [7.68, 8.036, 18.05], [3.773, 2.77, 14.49], [2.9, 5.885, 17.117], [1.75, 0.041, 18.069], [6.45, 6.981, 14.817], [8.982, 0.797, 18.212], [5.252, 1.507, 17.917], [8.162, 6.027, 17.951], [1.459, 7.218, 19.69], [10.375, 8.002, 15.019], [5.707, 3.129, 14.408], [9.101, 8.396, 16.463], [2.166, 4.787, 19.871], [7.415, 8.759, 14.951], [0.099, 4.612, 21.703], [0.215, 1.835, 21.785], [2.462, 10.39, 16.184], [10.481, 9.406, 18.029], [3.766, 8.785, 16.129], [6.134, 1.975, 15.939], [7.243, 1.829, 18.4], [5.389, 4.664, 20.184], [7.24, 1.155, 13.687], [5.075, 7.242, 16.26], [9.118, 7.918, 11.911], [8.076, 6.451, 15.867], [8.487, 10.452, 16.457]]}, "structure_after_r2SCAN": {"cell_angstrom": [10.5, 10.5, 31.0], "elements": "Si O O Si O O O O O O O O O O Si O O O O Si O Si O Si O O O Si O O Si O Si Si O O O O O Si O O Si Si Si Si Si O O O O O O Si Si O O O Si Si Si Si O O O O O O Si Si O O O O O Hf O O Hf Hf O O O Hf Hf O Hf O Hf O O Hf O O O O O O O O O O Hf Hf O Hf O Hf Hf Hf O O Hf O O O O O O O O Hf O O O O O O Hf O O Hf O Hf Hf O Hf O Hf Hf Hf O O O Sn O Sn O O Sn O Sn O O O O Sn Sn Sn Sn Sn O O Sn Sn O O O O O O Sn O O O O O O O O", "tags": "011000001100101101111111010100100110011011101011111001101100001100000110122221121212221222111222221221211121111121112211121121211222111122212122111111111111111111111111111111111111", "positions_angstrom": [[5.218, 5.362, 8.109], [0.835, 6.929, 12.573], [8.238, 3.875, 9.432], [4.324, 3.213, 6.22], [1.137, 1.319, 6.036], [6.629, 0.207, 6.239], [0.399, 10.289, 8.19], [4.559, 6.758, 7.55], [2.643, 5.154, 9.544], [2.027, 1.035, 12.298], [2.836, 3.386, 5.578], [2.194, 7.564, 6.766], [0.682, 8.282, 10.243], [7.838, 1.337, 8.356], [1.812, 3.736, 9.303], [9.769, 6.064, 10.281], [4.456, 1.588, 6.349], [8.85, 9.172, 9.575], [3.98, 6.99, 11.08], [8.108, 0.779, 12.235], [5.338, 5.436, 9.669], [4.216, 9.964, 9.517], [3.046, 0.492, 9.894], [5.311, 3.109, 11.335], [0.028, 6.51, 5.618], [8.111, 1.788, 10.982], [10.154, 7.907, 7.771], [10.408, 7.223, 11.268], [5.563, 3.87, 5.344], [4.366, 4.037, 7.643], [0.654, 0.451, 13.1], [4.326, 9.26, 6.398], [7.028, 4.199, 6.046], [9.526, 4.834, 9.239], [1.132, 9.429, 13.075], [3.38, 8.829, 8.762], [7.637, 2.713, 6.254], [4.835, 9.396, 10.904], [4.436, 1.78, 11.728], [1.472, 2.885, 6.315], [2.504, 7.784, 14.619], [6.702, 7.726, 10.566], [5.304, 7.908, 11.436], [0.607, 7.782, 6.448], [1.099, 7.995, 13.859], [0.201, 0.11, 6.569], [8.008, 8.652, 10.869], [4.219, 4.31, 11.533], [9.699, 0.642, 12.519], [6.399, 3.426, 12.489], [5.632, 7.527, 12.965], [1.792, 2.91, 7.906], [9.182, 0.542, 6.258], [3.933, 5.503, 10.501], [7.575, 2.404, 9.599], [9.522, 5.233, 7.667], [5.993, 2.757, 9.902], [2.344, 2.836, 10.492], [10.381, 8.952, 9.003], [7.81, 1.194, 6.754], [5.103, 0.162, 6.79], [3.623, 8.076, 7.337], [0.265, 3.9, 9.608], [7.46, 9.905, 11.713], [5.194, 0.178, 8.398], [0.514, 9.245, 5.734], [6.644, 5.122, 7.341], [0.252, 3.848, 5.842], [9.777, 5.136, 6.08], [2.966, 1.522, 11.09], [6.513, 4.796, 17.551], [8.309, 4.967, 5.358], [0.222, 1.459, 18.031], [5.267, 8.356, 23.492], [5.268, 5.636, 23.307], [1.77, 6.891, 24.889], [1.769, 5.637, 23.307], [2.99, 8.615, 17.791], [8.734, 5.945, 21.226], [5.265, 1.636, 24.88], [7.043, 9.744, 21.618], [3.515, 0.342, 25.245], [3.569, 9.795, 21.551], [7.016, 9.473, 23.778], [0.017, 4.228, 23.795], [1.764, 3.111, 23.498], [3.688, 8.676, 19.712], [7.013, 2.783, 25.315], [8.764, 1.636, 24.883], [8.766, 3.114, 23.502], [-0.04, 4.248, 17.987], [3.584, 3.301, 19.985], [3.377, 0.766, 18.379], [7.016, 8.037, 25.311], [1.76, 0.387, 23.294], [8.771, 5.642, 23.313], [8.763, 0.389, 23.294], [1.769, 8.358, 23.491], [9.99, 6.71, 17.256], [0.014, 2.782, 25.316], [5.265, 0.385, 23.293], [5.25, 2.089, 19.662], [3.516, 4.226, 23.787], [1.851, 0.765, 21.253], [-0.11, 9.745, 21.629], [5.176, 6.021, 21.184], [3.518, 8.039, 25.31], [1.721, 5.943, 21.174], [6.983, 3.309, 19.883], [0.178, 3.21, 19.685], [7.024, 1.834, 21.376], [3.446, 4.568, 21.664], [5.268, 6.889, 24.89], [5.519, 4.935, 14.916], [6.938, 7.052, 21.381], [5.386, 10.035, 16.744], [7.013, 0.341, 25.25], [3.52, 5.594, 25.262], [5.391, 9.871, 19.622], [8.856, 2.298, 19.698], [1.873, 2.219, 19.809], [3.518, 9.474, 23.774], [4.49, 10.127, 14.31], [3.611, 1.849, 21.514], [7.018, 5.594, 25.268], [5.273, 7.363, 19.513], [8.768, 8.36, 23.5], [8.796, 7.458, 19.844], [8.796, 0.784, 21.273], [5.267, 3.11, 23.496], [0.025, 5.595, 25.27], [1.763, 1.636, 24.882], [8.306, 4.946, 19.438], [5.314, 0.656, 21.216], [6.988, 8.473, 19.853], [7.147, 4.473, 21.652], [0.018, 9.476, 23.776], [0.012, 0.341, 25.251], [8.77, 6.892, 24.896], [-0.049, 8.536, 19.988], [7.016, 4.228, 23.792], [3.393, 7.134, 21.133], [3.514, 2.783, 25.311], [0.022, 8.039, 25.309], [6.557, -0.04, 15.12], [1.679, 9.824, 19.767], [4.678, 5.113, 16.851], [0.064, 7.088, 21.539], [8.627, 10.074, 19.572], [2.966, 0.994, 14.416], [0.951, 1.277, 14.44], [1.197, 5.775, 17.862], [4.155, 3.297, 17.618], [7.586, 7.9, 17.728], [3.712, 2.767, 14.345], [2.826, 5.775, 16.806], [1.633, -0.038, 17.783], [6.428, 6.888, 14.658], [8.853, 0.806, 17.962], [5.117, 1.408, 17.657], [8.159, 5.894, 17.621], [1.35, 7.134, 19.383], [10.328, 8.102, 14.826], [5.654, 3.079, 14.25], [9.047, 8.384, 16.272], [2.043, 4.715, 19.52], [7.373, 8.673, 14.786], [-0.021, 4.527, 21.357], [0.066, 1.759, 21.435], [2.44, 10.341, 15.947], [10.392, 9.316, 17.763], [3.754, 8.742, 15.92], [6.01, 1.872, 15.737], [7.093, 1.77, 18.119], [5.253, 4.597, 19.841], [7.26, 1.141, 13.579], [5.033, 7.171, 16.067], [9.053, 7.898, 11.848], [8.088, 6.301, 15.567], [8.389, 10.421, 16.238]]}, "run_times": ["melt and quench of 2 cells with the learned potential PET-MAD, 64 runs (180 atoms): 2,368 to 6,278 s each on 4 vCPUs (AMD EPYC, Intel Xeon).", "r²SCAN relaxation, 126 runs (180 atoms): 95 to 953 s each on 16 vCPUs (AMD EPYC, Intel Xeon).", "HSE06 single point, 4 runs (180 atoms): 495 to 912 s each on 16 vCPUs (AMD EPYC, Intel Xeon)."]}